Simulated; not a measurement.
{"formula": "Ba2SrWO6", "space_group": "R-3", "property": "point defect", "of": {"defect": "W on Sr's site"}, "method": {"name": "r²SCAN supercell at one k-point, searched from several starting structures in PBEsol, corrected for its size, and set against HSE06's band edges", "program": "VASP 6.6.1, with our DFT code for the band edges and the permittivity, and pydefect 0.10.1 for the correction"}, "notes": ["Charges from +5 to +2 were calculated, in a supercell of 60 atoms whose images lie 10.4 Å apart. There, at one mean-value k-point, away from Γ, VASP relaxed 13 defect structures with PBEsol, and then, with r²SCAN, the best at each charge that the defect held. A relaxation stops, often at its first step in the second functional, once it is predicted to gain under 4 meV more in the first or 8 meV in the second, and that gain is counted. One that runs out of steps may have up to 50 meV left. The size correction (after Kumagai and Oba) uses a static permittivity of 21 to 43 by axis.", "The remaining notes are on the crystal's structure and ground state.", "In a wide-gap oxide of Ti, V, Nb, Ta, Mo or W, the gap in r²SCAN is typically 0 to 15% below the measured edge of absorption, by our tests."], "caution": "Some of these results are doubtful; see the notes after them.", "structure": {"cell": {"a": 6.125, "c": 14.634}, "sites": [["Ba", "6c", 0, 0, 0.2525], ["Sr", "3a", 0, 0, 0], ["W", "3b", 0, 0, 0.5], ["O", "18f", 0.0444, 0.4612, 0.2426]], "relaxed_in": "r²SCAN", "starting_structure": "a calculated one from the Materials Project"}, "values": {"host_band_gap_eV": 4.44, "stable_charges": [5, 4, 3, 2], "further_charges_may_be_stable": true, "transition_levels": [{"charges": "+5/+4", "above_valence_band_eV": 0.95, "below_conduction_band_eV": 3.48}, {"charges": "+4/+3", "above_valence_band_eV": null, "below_conduction_band_eV": null}, {"charges": "+3/+2", "above_valence_band_eV": null, "below_conduction_band_eV": null}], "growth_for_these_energies": {"favours_the_defect": "most", "chemical_potentials_from_elements_at_0_K_eV": {"W": 0.0, "Sr": -2.66}, "in_equilibrium_with": ["elemental W", "solid Ba₂WO₅ from the Materials Project", "solid Sr₇W₄O₁₉ from the Materials Project"]}, "opposite_growth": {"chemical_potentials_from_elements_at_0_K_eV": {"W": -9.65, "Sr": -4.85}, "in_equilibrium_with": ["O₂ gas at 1000 K and 1 bar", "solid BaO from the Materials Project", "solid SrO from the Materials Project"], "adds_to_formation_energy_eV": 7.46}, "unpaired_electrons": {"+5": 1, "+4": 0, "+3": 1}, "capture_of_a_carrier": {"charge_before": 5, "captures": "electron", "zero_phonon_line_eV": 3.48, "relaxation_energy_eV": 0.34, "mean_phonon_energy_meV": null, "huang_rhys_factor": null, "classical_barrier_to_nonradiative_capture_eV": null, "emission_peak_if_radiative_eV": 3.14, "emission_width_at_300_K_eV": 0.31}}, "ground_state": {"method": "r²SCAN", "program": "our DFT code", "energy_above_hull_meV_per_atom": 0, "magnetic_order": "none"}, "notes_on_the_results": {"notes": ["Aligned by the mean electrostatic potential, HSE06's valence-band top lies 0.72 eV below r²SCAN's, and its conduction-band bottom 0.36 eV above r²SCAN's, whose gap is 3.36 eV with the supercell's settings. These values leave out spin–orbit coupling, which narrows the ground state's gap by 0.02 eV. Unless it is said below, a deep level stays put while those edges move, so its depth changes by that edge's shift.", "It isn't known whether the defect can turn negative.", "At a charge of +4, it has 6 O at 1.93 to 1.98 Å, where Sr had 6 O at 2.43 Å. At a charge of +5, with one unpaired electron, it has 6 O at 1.93 to 1.97 Å, where Sr had 6 O at 2.43 Å. At a charge of +3 the defect has the localised electron. 69% of its orbital is on one W, with 14% in all on two O nearby. The W's 6 bonds to O, of 1.82 to 2.41 Å, change by between −0.03 and +0.09 Å.", "At a charge of +5 the defect can capture an electron from the conduction-band bottom, which frees 3.48 eV. The atoms then move, by 0.9 amu^½ Å in mass-weighted distance, and give 0.34 eV to phonons, so the emission peaks at 3.14 eV. Of that relaxation, 0.28 eV is the correction for the cell's size, mostly for the ions' polarisation beyond it. The motion and its forces are only those within the cell. They relax too little within the cell for the phonons' energy to be told from noise, but by a classical estimate the band is 0.31 eV wide at half its height at 300 K. As it came, that energy is 53 meV, for a Huang–Rhys factor of 6.4, which is only for information. The two states' parabolas cross 7.2 eV up, which is the classical barrier to capture without light. Any error in HSE06's gap passes into these energies. This isn't the light of a transition within W's own d or f shells, which wasn't calculated. With so little relaxation the barrier can't be told from noise either. The electron is taken from its band's edge, though by this method it first traps itself in this crystal, by 0.29 eV, which would lower the zero-phonon line by as much. In our tests in GaN, this method's emission peaks were 0.15 to 0.9 eV too low.", "Where W has a partly filled d or f shell, its levels are less sure, since r²SCAN misplaces such a shell. At a charge of +5 the correction for the cell's size is −1.8 eV. It takes the charge as a point, and hasn't been tested here at so high a charge, so what rests on that state is less sure than usual.", "These further numbers aren't settled. By r²SCAN's own states, at +5, +4, +3 and +2, without the trapped one, (+3/+2) lies 0.08 eV inside the conduction band.", "An electron traps itself beside it by 0.23 eV, and in the perfect crystal by 0.29 eV, so the defect hardly binds it, and the energy and levels at a charge of +3 aren't counted. Whether a charge more negative than +2 is stable isn't known, since that turns on an energy that this method can't give.", "These numbers aren't settled, and are only for information. With the Fermi level at the valence-band top, the formation energy came out at −10.71 eV at a charge of +3, −6.41 eV or less at +2, −2.04 eV or less at +1 and 2.38 eV or less at 0. A bound isn't a run's energy, but that of the next charge with a weakly bound carrier added. A localised carrier's energy is from an orbital of the distorted cell without it, and moves with its band edge from r²SCAN to HSE06. Counted from the valence-band top, the runs put the level (+4/+3) at 4.21 eV.", "O₂ is taken as no richer than at 1000 K and 1 bar, and all else is at 0 K. With the Fermi level less than 3.73 eV above the valence-band top its energy is below zero, so it would form until it had pushed the Fermi level back.", "The size correction reaches 1.8 eV, so the energy at a charge of +5 and +4 is less sure. By this method, the last hole at a charge of +5 is bound hardly more deeply, if at all, than one that traps itself in the perfect crystal, which gains 0.90 eV with its self-interaction avoided. So it may belong or pass to the host, and that charge may not be stable. Each charge's spin was chosen at a k-point that splits degenerate levels, and in PBEsol unless another came close there, so a higher one may be the true one. Only the nearest neighbours are listed, so longer bonds may be left out. In such a compound of W, HSE06's gap may be too wide as well as too narrow, and the levels' depths err with it. The edges' error also passes into the formation energies of charged states, and of those with a shallow or localised carrier.", "Another form of this crystal is 1 meV per atom lower, so this one may be unstable to a distortion that this supercell can't hold."], "on_the_method": {"known_error": "This sort of defect wasn't checked systematically, but donors' levels deeper than 0.1 eV were 0.4 eV from measured ones on average, and anion vacancies' 0.6 eV; formation energies were 0.5 eV off for Schottky and Frenkel pairs, nearly all in halides, and a like calculation of neutral oxygen vacancies was 0.8 eV off."}}, "run_times": {"this_property": ["Our DFT code, r²SCAN single point (10 atoms, 4×4×4 k-mesh): 7 s on 4 vCPUs (AMD EPYC).", "Our DFT code, HSE06 single point with band energies (10 atoms, 3×3×3 k-mesh, bands at 2 k-points): 21 s on 16 vCPUs (AMD EPYC).", "Our DFT code, r²SCAN single point with band energies (10 atoms, 5×5×5 k-mesh, bands at 4 k-points): 6 s on 4 vCPUs (AMD EPYC).", "Our DFT code, r²SCAN DFPT Γ-point phonons, permittivity and Born charges with their ground state (10 atoms, 4×4×4 k-mesh, further k-points of its own for the field's response): 17 s on 16 vCPUs (AMD EPYC).", "pydefect, finite-size charge corrections, 28 runs: 2 to 5 s each on 4 vCPUs, summing to 76 s.", "Its runs, timed or not, include those on the perfect crystal, and any on an element, but not those behind its hull of competing phases."]}}